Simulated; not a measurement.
{"formula": "PdCrGeO6", "space_group": "P4_2nm", "property": "dielectric response", "method": {"name": "r²SCAN finite displacements for the vibrations and the Born charges, by forces and Berry phases, and PBEsol+U (U = 2.8 eV on Cr) perturbation theory for the electronic permittivity, at 0 K, in its magnetic order", "program": "dft", "known_error": "In our tests on magnetic insulators, nearly all with a U, PBEsol's electronic permittivity on its own structures was typically 17% above the measured one (17 crystals, whose mean errors ran from 5 to 40%), and in CrN, where it stood in as it does here, both permittivities were about 35% above those of one measured film."}, "notes": ["The indices and the reflectance, at normal incidence, hold well below the gap and above the vibrations, and the polarisability is by Clausius and Mossotti's relation. A single permittivity is a mean over directions, and the single index and the reflectance follow from the mean electronic permittivity. The principal indices are listed lowest first, and the birefringence is their spread.", "Tensors have x along a and y in the plane of a and b, and a Born tensor is that of the atom at its site's listed position, with a row for each direction of the field. An element's sites are numbered in the structure's order.", "The listed frequencies are harmonic, at Γ and transverse, with each degenerate set given once. Stability away from Γ wasn't calculated.", "The static permittivity is for a cell that keeps its shape, so it leaves out any part from a piezoelectric strain.", "The remaining notes are on the crystal's structure and ground state.", "r²SCAN can choose the wrong magnetic order, or give one to a crystal that really has none."], "caution": "Some of these results are doubtful; see the notes after them.", "values": {"static_permittivity": 25.3, "electronic_permittivity": 14.5, "ionic_permittivity": 10.8, "refractive_index": 3.81, "principal_refractive_indices": [3.663, 3.663, 4.082], "birefringence": 0.419, "reflectance_below_the_gap": 0.341, "electronic_polarisability_Å3_per_formula_unit": 17.2, "static_permittivity_tensor": [[26.4, 0, 0], [0, 26.4, 0], [0, 0, 23.2]], "electronic_permittivity_tensor": [[13.4, 0, 0], [0, 13.4, 0], [0, 0, 16.7]], "born_charges_e": [{"site": "Pd", "mean": 3.21, "tensor": [[3.01, -0.81, 0], [-0.81, 3.01, 0], [0, 0, 3.61]]}, {"site": "Cr", "mean": 5.36, "tensor": [[5.24, -1.92, 0], [-1.92, 5.24, 0], [0, 0, 5.58]]}, {"site": "Ge", "mean": 5.12, "tensor": [[5.11, -0.86, 0], [-0.86, 5.11, 0], [0, 0, 5.14]]}, {"site": "O1", "mean": -2.28, "tensor": [[-2.35, -1.27, -0.5], [-1.27, -2.35, -0.5], [-0.2, -0.2, -2.14]]}, {"site": "O2", "mean": -2.25, "tensor": [[-2.39, -1.36, -0.16], [-1.36, -2.39, -0.16], [-0.03, -0.03, -1.98]]}, {"site": "O3", "mean": -2.31, "tensor": [[-1.94, -0.97, -0.27], [-0.97, -1.94, -0.27], [0.05, 0.05, -3.05]]}], "infrared_active_frequencies_cm-1": [140, 171, 247, 289, 292, 310, 325, 343, 355, 389, 460, 532, 549, 562, 583, 594, 606, 613, 652, 652, 759, 788], "permittivity_that_each_adds": [0.64, 0.15, 3.01, 0.49, 0.14, 0.99, 0.39, 0.38, 0.55, 0.0, 0.31, 0.07, 0.04, 1.19, 0.53, 0.32, 0.26, 0.03, 1.29, 0.01, 0.0, 0.01], "other_optical_frequencies_cm-1": [135, 216, 243, 282, 283, 343, 354, 395, 412, 564, 609, 652, 699, 753, 792], "highest_polar_longitudinal_frequency_cm-1": 789}, "structure": {"cell": {"a": 4.443, "c": 8.908}, "sites": [["Pd", "2a", 0, 0, 0], ["Cr", "2a", 0, 0, 0.3328], ["Ge", "2a", 0, 0, 0.6654], ["O", "4c", 0.1866, 0.1866, 0.501], ["O", "4c", 0.1985, 0.1985, 0.8261], ["O", "4c", 0.1998, 0.1998, 0.1729]], "relaxed_in": "r²SCAN", "starting_structure": "a calculated one from the Alexandria database"}, "ground_state": {"method": "r²SCAN", "program": "dft", "energy_above_hull_meV_per_atom": 33, "magnetic_order": "antiferromagnetic"}, "notes_on_the_results": {"notes": ["Perturbation theory here doesn't take r²SCAN with spin, so the electronic permittivity is PBEsol+U's, on the same structure. HSE06 gave no electronic permittivity. The response to a field didn't converge with the k-points of our usual mesh, and no finer one was run. So PBEsol stood in for HSE06, with a U of 2.8 eV on Cr. In our tests PBEsol+U's value was 8 to 34% above HSE06's in seven magnets, and 81% in one with a narrow gap, so it doesn't compare well with another crystal's in HSE06.", "Of the 10.8 that the ions add to the mean permittivity, 3.01 comes from the vibration at 247 cm⁻¹ (kinetic energy 53% Ge, 28% O and 16% Pd), 1.29 from that at 652 cm⁻¹ (88% O) and 1.19 from that at 562 cm⁻¹ (80% O and 11% Cr). The lowest vibration that adds 0.1 or more is at 140 cm⁻¹ (55% Ge, 26% Pd and 15% O), and adds 0.64. The polar vibrations' mean frequency, weighted by what each adds and taken over inverse squares, is 290 cm⁻¹.", "The lowest optical vibration's kinetic energy is 100% O, and the highest one's 99% O.", "With so narrow a gap the electronic permittivity can be far off.", "For comparison, the crystal was relaxed again and calculated wholly in PBEsol, with a U of 2.8 eV on Cr. Its volume there is 0.1% larger. Its gap on the k-mesh is then 0.42 eV. That gives a mean electronic permittivity of 15.16 and a static one of 25.7, with the lowest vibration at 122 cm⁻¹. That relaxation, and any run in PBEsol with phonons or Berry phases, count in this record's times, but not in its values.", "A separate calculation in HSE06, on the structure that is given, and free to go on to a finer k-mesh, gave a mean electronic permittivity of 7.57. HSE06 was usually the nearer to measurement in our tests on magnets, so this record's electronic permittivity and indices may be too high by more than its known error says. But with so narrow a gap HSE06's can be far off too.", "The remaining notes are on the crystal's structure and ground state.", "Without a U, the gap in r²SCAN of a compound with moments on an open d shell can be several times too narrow."]}, "run_times": {"this_property": ["r²SCAN finite-difference Γ-point phonons with their ground state (36 atoms, 147 k-points, spin-polarised): 32 min on 16 vCPUs (Intel Xeon).", "r²SCAN single point with Berry-phase polarisation, 22 runs (36 atoms, 6×6×6 k-mesh, spin-polarised): 55 s to 6.5 min each on 16 vCPUs, summing to 69 min.", "HSE06 single point (36 atoms, 32 k-points, spin-polarised): 2.0 min on 16 vCPUs (Intel Xeon).", "HSE06 DFPT permittivity and Born charges with their ground state (36 atoms, 32 k-points, spin-polarised): 83 min on 32 vCPUs (Intel Xeon).", "PBEsol+U single point, 6 runs (36 atoms, 32 k-points, spin-polarised): 22 to 88 s each on 4 vCPUs (Intel Xeon), summing to 4.2 min.", "PBEsol+U single point, 3 runs (36 atoms, spin-polarised): from 31 s (147 k-points) to 61 s (6×6×6 k-mesh) on 16 vCPUs (Intel Xeon), summing to 2.2 min.", "PBEsol+U search for the lowest filling of the orbitals (36 atoms, 9 k-points, spin-polarised, light settings): 1.7 min on 4 vCPUs (Intel Xeon).", "PBEsol+U single point with band energies, 4 runs (36 atoms, 147 k-points, spin-polarised): from 51 s (bands at 15 k-points) to 2.7 min (bands at 60 k-points) on 16 vCPUs (Intel Xeon), summing to 5.5 min.", "PBEsol+U DFPT permittivity and Born charges with their ground state (36 atoms, 147 k-points, further k-points of its own for the field's response, spin-polarised): 3.0 min on 16 vCPUs (Intel Xeon).", "PBEsol+U relaxation (36 atoms, 75 k-points, spin-polarised, 5 steps): 33 s on 16 vCPUs (Intel Xeon).", "PBEsol+U DFPT Γ-point phonons, permittivity and Born charges with their ground state (36 atoms, 147 k-points, further k-points of its own for the field's response, spin-polarised): 14 min on 16 vCPUs (Intel Xeon).", "Together these used 78 vCPU-hours."]}}